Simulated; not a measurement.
{"formula": "MgAl2O4", "space_group": "Pnma", "property": "Seebeck coefficient against doping and temperature", "of": {"carriers": "holes"}, "method": {"name": "Boltzmann equation at a constant relaxation time, on HSE06's bands with spin–orbit coupling, as our own script fitted them to its levels and r²SCAN's", "program": "The DFT code and BoltzTraP2 26.3.1", "known_error": "In our only tests with gaps over 1 eV in r²SCAN, on three oxides and TiCoSb, whose gaps reach 2.2 eV, it fell short of all 14 measured coefficients, typically by a third. Our checks add no k-points between the lines that a note describes, so a value can occasionally be off by several times what they show, above all where many bands cross near an edge, as in a supercell."}, "notes": ["Each mass is that of one parabolic band with as many holes and the same conductivity or Seebeck coefficient.", "The values without an axis are for grains of all orientations side by side.", "While one sign of carrier conducts, the coefficient depends on how the relaxation time changes with energy, and not on its length. The second set of values has scattering in proportion to the density of states, which in doped crystals missed measurements by more, nearly always falling short, and sometimes had the wrong sign.", "Doping only moves the Fermi level in the static crystal's bands, which is crude at 10²¹ per cm³. Phonon drag and polarons are left out, and whether the crystal can be so doped or so heated isn't calculated.", "The remaining notes are on the crystal's structure and ground state.", "The measured crystal that matches it was made under high pressure, and may be only metastable at normal pressure.", "A real form can lie above another if it is made at high pressure or temperature. DFT can also misrank two forms, as r²SCAN puts rutile above anatase, and hcp Co above bcc.", "The gap in r²SCAN is typically 20 to 30% too narrow, by our tests."], "caution": "Some of these results are doubtful; see the notes after them.", "structure": {"cell": {"a": 8.661, "b": 2.784, "c": 9.932}, "sites": [["Mg", "4c", 0.2451, 0.25, 0.1524], ["Al", "4c", 0.0585, 0.25, 0.3834], ["Al", "4c", 0.0868, 0.25, 0.8967], ["O", "4c", 0.0883, 0.25, 0.5706], ["O", "4c", 0.2992, 0.25, 0.8315], ["O", "4c", 0.3799, 0.25, 0.5292], ["O", "4c", 0.4638, 0.25, 0.2838]], "relaxed_in": "r²SCAN", "starting_structure": "a measured one from the Crystallography Open Database"}, "values": {"net_doping_per_cm3": [1e+18, 1e+19, 1e+20, 1e+21], "seebeck_coefficient_microvolt_per_K": {"300 K": [747, 549, 353, 168], "600 K": [817, 619, 421, 224], "900 K": [851, 652, 454, 256]}, "seebeck_coefficient_with_scattering_by_density_of_states_microvolt_per_K": {"300 K": [638, 440, 252, 122], "600 K": [773, 575, 379, 197], "900 K": [826, 627, 430, 237]}, "seebeck_coefficient_by_axis_microvolt_per_K": {"a": {"300 K": [746, 548, 352, 167], "600 K": [808, 609, 411, 212], "900 K": [833, 634, 436, 236]}, "b": {"300 K": [771, 572, 375, 179], "600 K": [838, 640, 442, 244], "900 K": [878, 679, 481, 283]}, "c": {"300 K": [690, 492, 299, 135], "600 K": [803, 605, 408, 220], "900 K": [856, 657, 459, 265]}}, "conductivity_over_relaxation_time_1e18_per_ohm_m_s": {"300 K": [0.0083, 0.082, 0.81, 7.6], "600 K": [0.007, 0.07, 0.69, 6.7], "900 K": [0.0061, 0.061, 0.61, 6.0]}, "conductivity_over_relaxation_time_by_axis_1e18_per_ohm_m_s": {"a": {"300 K": [0.015, 0.15, 1.5, 14], "600 K": [0.012, 0.12, 1.2, 12], "900 K": [0.01, 0.1, 1.0, 9.8]}, "b": {"300 K": [0.0069, 0.069, 0.69, 7.0], "600 K": [0.0068, 0.068, 0.68, 6.8], "900 K": [0.0067, 0.067, 0.67, 6.7]}, "c": {"300 K": [0.0027, 0.026, 0.25, 1.8], "600 K": [0.0017, 0.017, 0.17, 1.5], "900 K": [0.0015, 0.015, 0.14, 1.4]}}, "fermi_level_below_the_valence_band_top_eV": {"300 K": [-0.15, -0.09, -0.03, 0.04], "600 K": [-0.37, -0.25, -0.13, 0.0], "900 K": [-0.6, -0.42, -0.24, -0.05]}, "conductivity_mass_in_electron_masses": {"300 K": [3.4, 3.4, 3.5, 3.7], "600 K": [4.1, 4.1, 4.1, 4.2], "900 K": [4.6, 4.6, 4.6, 4.7]}, "seebeck_mass_in_electron_masses": {"300 K": [7.1, 7.1, 7.2, 7.2], "600 K": [6.1, 6.1, 6.1, 5.9], "900 K": [5.3, 5.3, 5.3, 5.1]}, "highest_power_factor_over_relaxation_time_1e10_W_per_m_K2_s": {"300 K": 21, "600 K": 34, "900 K": 39}, "doping_at_that_power_factor_per_cm3": {"300 K": 1e+21, "600 K": 1e+21, "900 K": 1e+21}, "seebeck_coefficient_at_that_power_factor_microvolt_per_K": {"300 K": 168, "600 K": 224, "900 K": 256}, "gap_of_these_bands_eV": 7.14}, "ground_state": {"method": "r²SCAN", "program": "dft", "energy_above_hull_meV_per_atom": 90, "magnetic_order": "none"}, "notes_on_the_results": {"notes": ["The bands are r²SCAN's, corrected by a fit to HSE06's own levels at 41 k-points. Near the edges the fit misses a point that is left out of it by about 2 meV, on average.", "The bands have a gap of 7.14 eV, against a gap of 6.24 eV in r²SCAN with spin–orbit coupling.", "Within 0.3 eV of their top, the valence bands have maxima at Γ (one valley), at a point near k = (0, 0.14, 0.5) (2 valleys, 0.04 eV lower) and at a point near k = (0, 0.08, 0) (2 valleys, 0.12 eV lower). Here k is in the reciprocal axes of the conventional cell. Valleys with a barrier of under 15 meV between them count as one. Where two bands cross, the interpolation can make the crossing look like a valley.", "The sums count the calculated bands' states within 1.2 eV of the band edges, with BoltzTraP2's limit on the Fermi function's argument (fd._FD_XMAX) set to 60. For the second set, our script finds the mean squared velocity at each energy in bins of 0.005 meV, on up to eight randomly shifted k-meshes.", "BoltzTraP2 interpolated the bands from 351 k-points that symmetry leaves distinct, and misses further points near the edges by about 1 meV. The crystal's lattice planes lie up to 9.9 Å apart, so each k-point near a band edge was put on a line of 12 across the zone, at right angles to those planes. As a check, the sums were repeated with lines of half as many, and with a Fourier series that is smoother from one line to the next, each time with other random shifts. That changes the given tables of Seebeck coefficients and conductivities by 3% or less, with a coefficient's size taken as at least 86 μV/K and at most 500.", "The highest power factor is sought among the dopings of 10¹⁷ to 10²¹ per cm³ that give the coefficient the carriers' own sign, and leave the Fermi level within 0.5 eV of the gap. At 300, 600 and 900 K it is still rising at one of those limits.", "The remaining notes are on the crystal's structure and ground state.", "The crystal lies 90 meV per atom above another structure of this formula, a measured one (COD 9005807) in space group Fd-3m."]}, "run_times": {"this_property": ["r²SCAN+SOC single point with band energies, 7 runs (28 atoms, 40 k-points): from 15 s (bands at 11 k-points) to 91 s (bands at 76 k-points) on 16 vCPUs, summing to 6.2 min.", "Gaussian-process model of a hybrid's correction to the bands, 3 runs: 1 to 2 s each on 4 vCPUs (AMD EPYC), summing to 5 s.", "HSE06+SOC single point with band energies, 3 runs (28 atoms, 24 k-points, light settings): from 95 s to 1.9 min (both of those: bands at 9 k-points) on 32 vCPUs (AMD EPYC), summing to 5.3 min.", "BoltzTraP2, band interpolation and Boltzmann transport, 3 runs (28 atoms, 19 bands): from 23 s to 28 s (both of those: 351 irreducible k-points) on 4 vCPUs (AMD EPYC), summing to 75 s.", "BoltzTraP2, band interpolation and search for valleys (28 atoms, 19 bands, 131 irreducible k-points): 2 s on 4 vCPUs (AMD EPYC).", "Together these used 4.6 vCPU-hours."]}}